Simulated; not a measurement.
{"formula": "WCo3", "space_group": "P6_3/mmc", "property": "pair of antisites", "of": {"defect": "Co and W on each other's sites", "charge": 0}, "method": {"name": "r²SCAN supercell, relaxed in a fixed cell", "program": "dft", "known_error": "It wasn't checked against measurement; in seven tests a larger cell changed it by up to 0.34 eV, and may change it by more where the two atoms aren't neighbours or leave their sites."}, "notes": ["Two nearby atoms of unlike elements, from among Co and W, were exchanged in an antiferromagnetic supercell of 64 atoms that repeats every 9.7 Å, and all atoms were relaxed in the fixed cell.", "The values leave out spin–orbit coupling.", "The remaining notes are on the crystal's structure and ground state.", "r²SCAN puts the magnetic metals Cr, Fe and Co too low in energy beside many of their compounds, so one that has been made can seem unstable, most of all where that element is among its competing phases.", "A non-collinear magnetic order, of which none was calculated, may be lower.", "r²SCAN can give a metal moments that are too large, or that the real one lacks, and can choose the wrong order."], "caution": "The crystal's structure or ground state is in some doubt; see the notes after the results.", "structure": {"cell": {"a": 5.071, "c": 4.131}, "sites": [["W", "2c", "1/3", "2/3", 0.25], ["Co", "6h", 0.8373, 0.6746, 0.25]], "relaxed_in": "r²SCAN", "starting_structure": "a measured one from the Crystallography Open Database"}, "values": {"energy_to_exchange_two_nearby_atoms_eV": 1.74}, "ground_state": {"method": "r²SCAN", "program": "dft", "energy_above_hull_meV_per_atom": 88, "magnetic_order": "antiferromagnetic"}, "notes_on_the_results": {"notes": ["The cheapest pair is Co–W (2.55 Å), whose exchange takes 1.74 eV.", "The mean distance to the atoms that were nearest to each site goes from 2.53 to 2.58 Å with W on Co's site (3 W and 9 Co, which end at 2.46 to 2.75 Å) and from 2.54 to 2.53 Å with Co on W's site (11 Co and 1 W, which end at 2.43 to 2.65 Å).", "The exchanged atoms' moments: Co +1.9 μB, against −1.1 on its own site. Each is counted in a sphere whose size follows the atom's shortest bond, so part of a change can come from that. It has a net moment of 6.25 μB.", "A learned potential (PET-OMat) gave DFT its first guesses, and found no other low minimum by pushing the atoms around this pair, leaving aside any in which it goes back. Also relaxed: Co–W (2.52 Å), 0.02 eV higher; another Co–W (2.55 Å), 0.12 eV higher; Co–W (2.53 Å), 0.33 eV higher. Part of that comparison is only on the relaxation's coarser k-points.", "The remaining notes are on the crystal's structure and ground state.", "In its magnetic order, a distortion strains the crystal by up to 0.6% and shifts atoms by up to 0.01 Å, which is averaged out in the structure that is given."]}, "run_times": {"this_property": ["The learned potential PET-OMat, relaxations of a supercell with an antisite pair (64 atoms, 4 defect positions): 23 s on 16 vCPUs (AMD EPYC).", "r²SCAN relaxation in a fixed cell, 7 runs (64 atoms, 3×3×3 k-mesh, spin-polarised): from 2.6 min to 6.3 min (both of those: 5 steps) on 16 vCPUs (AMD EPYC), summing to 28 min.", "r²SCAN single point, 13 runs (spin-polarised): from 29 s (16 atoms, 864 k-points) to 4.0 min (64 atoms, 3×3×3 k-mesh) on 16 vCPUs (AMD EPYC), summing to 32 min.", "r²SCAN single point (16 atoms, 108 k-points, spin-polarised): 18 s on 4 vCPUs (AMD EPYC).", "r²SCAN single point, 3 runs (64 atoms, 6×6×6 k-mesh, spin-polarised): 6.1 to 22 min each on 32 vCPUs, summing to 35 min.", "Together these used 35 vCPU-hours.", "Its runs, timed or not, include those on the perfect crystal."]}}